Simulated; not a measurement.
{"formula": "CaTaF7", "space_group": "P2_1/m", "property": "lattice thermal conductivity", "of": {"temperature_K": 600}, "method": {"name": "the phonons' Boltzmann equation with three-phonon, four-phonon and isotope scattering, and wave-like tunnelling between branches, on forces from r²SCAN", "program": "The DFT code, phono3py 4.13 and FourPhonon 1.3, with our own scripts for the force constants", "known_error": "In our tests near 300 K, some in PBEsol, crystals that were too anharmonic for this method or had imaginary modes came out at 0.3 to 4 times the measured value."}, "notes": ["The crystal is taken as perfectly ordered, and any mixing of its elements on one kind of site, as in a solid solution, would usually lower the conductivity, and greatly if their masses differ widely.", "An element's sites are numbered in the order in which the structure lists them.", "Wavevectors q are in the reciprocal axes of the conventional cell.", "The values leave out spin–orbit coupling.", "The remaining notes are on the crystal's structure and ground state.", "The gap of a halide in r²SCAN is typically 25 to 35% too narrow, by our tests."], "caution": "Some of these results are doubtful; see the notes after them.", "structure": {"cell": {"a": 4.758, "b": 7.04, "c": 6.505, "beta": 94.57}, "sites": [["Ca", "2e", 0.028, 0.25, 0.3208], ["Ta", "2e", 0.4762, 0.25, 0.7805], ["F", "2e", 0.1734, 0.25, 0.9576], ["F", "2e", 0.6041, 0.25, 0.4982], ["F", "2e", 0.6684, 0.25, 0.0602], ["F", "4f", 0.1942, 0.0753, 0.6316], ["F", "4f", 0.3125, 0.5184, 0.2159]], "relaxed_in": "r²SCAN", "starting_structure": "a guess, made by putting other elements into another crystal's structure, and relaxing or resizing it with learned potentials"}, "values": {"conductivity_W_per_m_K": null}, "ground_state": {"method": "r²SCAN", "program": "dft", "energy_above_hull_meV_per_atom": 14, "magnetic_order": "none"}, "notes_on_the_results": {"notes": ["The conductivity isn't settled, since at 600 K the calculated widths of its phonons are on average 14.7% of their frequencies, and we trust this perturbation theory only up to 8%. The fitted force constants give no imaginary phonon.", "The solution itself came to 0.95 W/(m K), as a mean over directions. That and the figures below may be far off, and count as no values. In our tests, crystals that were too anharmonic mostly came out at 0.4 to 0.9 times their measured conductivities, but CuI at 4 times. The force constants were fitted to the forces in 78 randomly displaced supercells, with Born charges found by perturbation theory with r²SCAN.", "By direction, the solution came to 0.90 W/(m K) along a, 0.91 along b and 1.04 along c.", "The heat capacity is 3.25 MJ/(m³ K). In displacements as large as classical thermal motion's, the cubic forces are 21% of the harmonic ones. The strongest bonds set that figure, which says little of a loosely held atom. Over all the modes, most of which carry little heat, the phonons' widths are on average 14.7% of their frequencies. Four-phonon collisions make 26% of the scattering of those that carry the heat.", "Half of the heat is carried by phonons below 60 cm⁻¹, and nine tenths below 543, in a spectrum that reaches 667. Half is carried by free paths of over 0.84 nm, in modes that hold 1.9% of the heat capacity. Half is carried by phonons that are faster than 2.0 km/s, and half by those that live longer than 0.50 ps. These medians follow whichever modes still carry the heat, so more scattering can raise them.", "By frequency, in steps of 100 cm⁻¹ from zero, the shares of the heat are 60, 9, 7, 6, 3, 8 and 6%. By branch, counted from the lowest at each wavevector, the first 6 carry 12, 24, 16, 3, 3 and 2%, and the other 48 together 40%.", "These are the 8 modes with the largest shares of the heat on this mesh of 441 wavevectors, each with its number of equivalent wavevectors, its frequency, speed and lifetime, and their joint share: branch 3 at q = (1/9, 0, 0), ×2, 35 cm⁻¹, 4.3 km/s, 4.0 ps, 3.7%; branch 3 at q = (0, 0, 1/7), ×2, 33 cm⁻¹, 4.5 km/s, 2.9 ps, 2.6%; branch 2 at q = (1/9, 0, 0), ×2, 23 cm⁻¹, 3.5 km/s, 3.2 ps, 1.9%; branch 2 at q = (1/9, 0, −1/7), ×2, 24 cm⁻¹, 3.0 km/s, 5.4 ps, 1.9%; branch 2 at q = (1/9, 1/7, −1/7), ×4, 32 cm⁻¹, 2.8 km/s, 3.5 ps, 1.9%; branch 2 at q = (0, 1/7, 0), ×2, 18 cm⁻¹, 2.7 km/s, 6.5 ps, 1.9%; branch 2 at q = (1/9, 1/7, 0), ×4, 30 cm⁻¹, 3.0 km/s, 2.5 ps, 1.8%; branch 3 at q = (0, 1/7, 1/7), ×4, 45 cm⁻¹, 3.9 km/s, 1.3 ps, 1.5%. The modes nearest Γ also stand for the longer waves that the mesh misses, so their shares, and those of the lowest frequencies, depend on the mesh. The four-phonon rates are sampled at random, so the lifetime and share of a mode that is scattered mostly that way can be far off.", "It would be 15% higher without four-phonon scattering, the same with one isotope of each element, and the same by relaxation times, which treat every collision as resisting the flow. Tunnelling between modes gives 62% of it, or 0.59 W/(m K), which is left out of the shares of the heat above. Our own correction for the longest sound waves, which phono3py's mesh samples poorly, gives 5% of the conductivity. In grains of 100 nm, whose walls scatter every phonon, it is 0.94 W/(m K), or 99% as much. That includes 0.59 W/(m K) of tunnelling, which was calculated again with the walls' scattering added to the modes' widths. Of the heat in those grains, tunnelling aside, half is carried below 65 cm⁻¹ and nine tenths below 547, and the lowest three branches carry 50%. With tunnelling, the conductivity within such a grain is 0.88 W/(m K) along a, 0.90 along b and 1.02 along c. Tunnelling isn't calculated again for the mean values without four-phonon scattering and with one isotope of each element, but is held at 0.59 W/(m K).", "By the fitted force constants, the lowest optical mode at Γ is 61 cm⁻¹, with 68% of its kinetic energy on F (27% on F3 and 26% on F5) and 28% on Ta; and the lowest mode of the waves that double the cell, at q = (0, 1/2, 0), is 36 cm⁻¹, moving the atoms mostly along a, with 47% of its kinetic energy on Ta and 45% on F (15% on F4 and 11% on F5). Under 40 cm⁻¹ the fit can be off by tens of cm⁻¹, and can hide a weak instability. A mode can be low because its atoms are heavy, so these shares needn't show which atom is held most loosely.", "At 600 K its phonons are strongly damped. Heat then also shifts their frequencies, which is left out, and can change the value by a third or more.", "A separate calculation of its harmonic spectrum, by frozen waves, found no imaginary mode at its own wavevectors.", "The remaining notes are on the crystal's structure and ground state.", "The crystal lies 14 meV per atom above another structure of this formula, one from the Materials Project in space group P2_1/c."]}, "run_times": {"this_property": ["Drawing of randomly displaced supercells: 2 s on 4 vCPUs (AMD EPYC).", "r²SCAN single point, 64 runs: from 8 s (54 atoms, 2×2×2 k-mesh) to 20 s (90 atoms, 2×2×2 k-mesh) on 16 vCPUs (AMD EPYC), summing to 13 min.", "r²SCAN single point, 18 runs: from 11 s (54 atoms, 4 k-points) to 23 s (72 atoms, 4 k-points) on 4 vCPUs (AMD EPYC), summing to 5.6 min.", "r²SCAN DFPT permittivity and Born charges with their ground state (18 atoms, 48 k-points, further k-points of its own for the field's response): 11 s on 16 vCPUs (AMD EPYC).", "phono3py and FourPhonon, phonon Boltzmann transport with three-phonon scattering and randomly sampled four-phonon processes, after a fit of force constants to given forces (18 atoms, 441 three-phonon q-points): 6.9 min on 16 vCPUs (AMD EPYC).", "Together these used 5.6 vCPU-hours."]}}